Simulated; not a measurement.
{"formula": "BaB4O7", "space_group": "Pnma", "property": "elastic stiffness", "method": {"name": "r²SCAN, from the stresses under strains of about 1% with the atoms relaxed, at 0 K", "program": "dft", "known_error": "In our tests of r²SCAN on semiconductors and insulators without moments, the bulk modulus was typically 6% from the measured one (167 crystals), and the shear modulus 4%, mostly too high (57)."}, "notes": ["The constants are the independent ones, in Voigt's notation, with x along a and y in the plane of a and b.", "The first three moduli are a polycrystal's, as Hill's means of Reuss's and Voigt's bounds, and they give the sound speeds and the Debye temperature. The hydrostatic bulk modulus is a single crystal's, in the limit of zero pressure. The minimum conductivity is Cahill's estimate of what vibrations alone would carry in the same solid fully disordered, at high temperature, and isn't the crystal's.", "An elastically stable crystal can still have unstable vibrations.", "The remaining notes are on the crystal's structure and ground state.", "The measured crystal that matches it was made under high pressure, and may be only metastable at normal pressure.", "The gap in r²SCAN is typically 20 to 30% too narrow, by our tests."], "values": {"bulk_modulus_GPa": 174, "shear_modulus_GPa": 127, "young_modulus_GPa": 307, "poisson_ratio": 0.21, "elastically_stable": true, "elastic_constants_GPa": {"C11": 348, "C12": 111, "C13": 83.8, "C22": 300, "C23": 89.1, "C33": 352, "C44": 133, "C55": 125, "C66": 142}, "density_g_per_cm3": 4.55, "hydrostatic_bulk_modulus_GPa": 174, "bulk_modulus_bounds_GPa": [174, 174], "shear_modulus_bounds_GPa": [126, 128], "universal_anisotropy_index": 0.07, "bulk_over_shear_modulus": 1.37, "young_moduli_along_x_y_z_GPa": [299, 253, 317], "linear_compressibilities_along_x_y_z_per_TPa": [1.74, 2.12, 1.89], "longitudinal_sound_speed_km_per_s": 8.69, "transverse_sound_speed_km_per_s": 5.28, "mean_sound_speed_km_per_s": 5.84, "debye_temperature_K": 839, "minimum_lattice_thermal_conductivity_W_per_m_K": 2.5}, "measured": ["Measured on BaB4O7 (monoclinic, P21/c): density 3.57 g/cm³ (single crystal)."], "structure": {"cell": {"a": 9.014, "b": 10.997, "c": 4.306}, "sites": [["Ba", "4c", 0.1473, 0.25, 0.2297], ["B", "8d", 0.0894, 0.6264, 0.2062], ["B", "8d", 0.1578, 0.0005, 0.7216], ["O", "4c", 0.3665, 0.25, 0.7861], ["O", "8d", 0.0634, 0.1045, 0.7041], ["O", "8d", 0.1089, 0.6059, 0.8748], ["O", "8d", 0.1957, 0.538, 0.3777]], "relaxed_in": "r²SCAN", "starting_structure": "a measured one from the Crystallography Open Database"}, "ground_state": {"method": "r²SCAN", "program": "dft", "energy_above_hull_meV_per_atom": 0, "magnetic_order": "none"}, "run_times": {"this_property": ["r²SCAN relaxation in a fixed cell for the elastic constants, 7 runs (48 atoms, 40 k-points): from 12 s (1 step) to 37 s (5 steps) on 16 vCPUs (AMD EPYC), summing to 3.3 min."]}}